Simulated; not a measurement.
{"formula": "Ca2RuOsO6", "space_group": "P2_1/m", "property": "Bader charges", "method": {"name": "r²SCAN, with Bader's analysis of the density", "program": "our DFT code", "known_error": "In our tests on over 100 crystals, our DFT code's and VASP's mean charges of an element differed by 0.01 e in the median, and by about 0.3 e at most, in perchlorates, where our DFT code's match a calculation with all the electrons."}, "notes": ["A Bader charge is not an oxidation state: in a salt it's usually smaller, and in an alloy it also counts how the atoms share the space.", "Our own script averages the atoms' charges, and gives any maximum of the density on a bond between two like atoms of a non-metal or metalloid to those atoms.", "Electrons between the atoms, as in an electride, count as an atom's unless the density has a maximum there.", "The values leave out spin–orbit coupling.", "The remaining notes are on the crystal's structure and ground state.", "Without a U, r²SCAN can turn an insulating oxide or halide with moments into a metal.", "The magnetic orders were compared without spin–orbit coupling, which is strong on Ru and Os, and can change which is lowest.", "r²SCAN can give a metal moments that are too large, or that the real one lacks, and can choose the wrong order."], "values": {"mean_charges_e": {"Ca": 1.6, "Ru": 1.66, "Os": 2.16, "O": -1.17}, "mean_basin_volumes_Å3": {"Ca": 11.1, "Ru": 11.3, "Os": 11.1, "O": 11.7}}, "structure": {"cell": {"a": 5.355, "b": 7.647, "c": 5.6, "beta": 90}, "sites": [["Ca", "2e", 0.0172, 0.25, 0.5653], ["Ca", "2e", 0.4835, 0.25, 0.0585], ["Ru", "2a", 0, 0, 0], ["Os", "2d", 0.5, 0, 0.5], ["O", "2e", 0.5995, 0.25, 0.4703], ["O", "2e", 0.9071, 0.25, 0.9745], ["O", "4f", 0.2, 0.0487, 0.3058], ["O", "4f", 0.3103, 0.0496, 0.794]], "relaxed_in": "r²SCAN", "starting_structure": "a calculated one from the Open Quantum Materials Database"}, "ground_state": {"method": "r²SCAN", "program": "our DFT code", "energy_above_hull_meV_per_atom": 23, "magnetic_order": "ferromagnetic"}, "notes_on_the_results": {"notes": ["The remaining notes are on the crystal's structure and ground state.", "Spin–orbit coupling takes the ground state's density of states at the Fermi level from 0.11 to 0.16 per eV per atom."]}, "run_times": {"this_property": ["Our DFT code, r²SCAN single point with Bader charges (20 atoms, 512 k-points, spin-polarised): 2.3 min on 16 vCPUs (Intel Xeon)."]}}